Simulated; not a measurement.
{"formula": "Ag4MnSb2S6", "space_group": "P2_1/c", "property": "surface energy and band edges", "of": {"face": "(0 0 1)", "termination": "S, with Sb at 0.93 Å beneath it as cut"}, "method": {"name": "r²SCAN on a slab, with HSE06 for the band edges that are marked so", "program": "dft", "known_error": "Magnets with a gap are untested, and on ten faces of other crystals ionisation energies were on average 0.8 eV too low in r²SCAN and 0.4 eV off in HSE06, and up to 1.7 and 1.1 too low."}, "notes": ["The slab was started in the crystal's magnetic order, and no other was tried at the face.", "The moments are sizes, for each element's outermost atoms, however deep those lie. Each is within a sphere whose radius is about 0.4 of its atom's shortest bond, so a change in that bond at the face changes the value by that alone.", "The cut isn't flat, but goes round some atoms.", "The cut breaks 7.5 Ag–S (2.69 to 2.73 Å) and 3.7 Mn–S (2.58 Å) bonds per nm², for the two new faces together.", "The slab's atoms weren't shaken in DFT, so any distortion that orders the orbitals at the face may have been missed. In our tests with a U on six faces whose ions have a choice of orbitals, shaking lowered two surface energies, by 12 and 23%.", "The slab is bare and stoichiometric. A learned potential (PET-OMat) chose its cut and starting positions, from which r²SCAN relaxed it, with its middle held. A reconstruction may have been missed.", "The values leave out spin–orbit coupling.", "The remaining notes are on the crystal's structure and ground state.", "r²SCAN can choose the wrong magnetic order, or give one to a crystal that really has none."], "caution": "The crystal's structure or ground state is in some doubt; see the notes after the results.", "structure": {"cell": {"a": 6.667, "b": 8.03, "c": 12.294, "beta": 120.91}, "sites": [["Ag", "4e", 0.2491, 0.2009, 0.3198], ["Ag", "4e", 0.2595, 0.5336, 0.022], ["Mn", "2a", 0, 0, 0], ["Sb", "4e", 0.3436, 0.6548, 0.3116], ["S", "4e", 0.101, 0.592, 0.7236], ["S", "4e", 0.2591, 0.2374, 0.6039], ["S", "4e", 0.3463, 0.6747, 0.514]], "relaxed_in": "r²SCAN", "starting_structure": "a measured one from the Crystallography Open Database", "slab": {"atoms": 52, "thickness_A": 21.1, "surface_cell": {"a": 6.67, "b": 8.03, "gamma": 90.0}}}, "values": {"surface_energy_J_per_m2": 0.35, "ionisation_energy_eV": 5.7, "electron_affinity_eV": 4.26, "ionisation_energy_hse06_eV": 6.23, "electron_affinity_hse06_eV": 4.13, "gap_at_face_eV": 1.44, "tensile_surface_stress_averaged_over_directions_N_per_m": 0.2, "outer_atoms_move_out_from_slab_middle_A": {"S": -0.15}, "moment_within_spheres_of_topmost_atoms_μB": {"Mn": 4.24}, "their_moment_within_spheres_in_the_crystal_μB": {"Mn": 4.37}}, "ground_state": {"method": "r²SCAN", "program": "dft", "energy_above_hull_meV_per_atom": 17, "magnetic_order": "antiferromagnetic"}, "notes_on_the_results": {"notes": ["Another cut of this face gives 0.51 J/m².", "The remaining notes are on the crystal's structure and ground state.", "Without a U, the gap in r²SCAN of a compound with moments on an open d shell can be several times too narrow."]}, "run_times": {"this_property": ["The learned potential PET-OMat, first guess at the structure, which DFT may not use (26 atoms): 8 s on 4 vCPUs (Intel Xeon).", "The learned potential PET-OMat, screening and relaxations of candidate slabs, 4 runs: from 83 s (at most 96 atoms, 1 face) to 8.4 min (at most 96 atoms, 12 faces) on 16 vCPUs (AMD EPYC), summing to 15 min.", "r²SCAN relaxation in a fixed cell, 7 runs (spin-polarised, cell with vacuum): from 38 s (26 atoms, 6 k-points, 6 steps) to 3.1 min (104 atoms, 4 k-points, 7 steps) on 16 vCPUs (AMD EPYC), summing to 13 min.", "r²SCAN single point, 12 runs (spin-polarised): from 12 s (26 atoms, 4 k-points, cell with vacuum) to 79 s (104 atoms, 4 k-points, cell with vacuum) on 16 vCPUs, summing to 7.5 min.", "r²SCAN single point with band energies, 4 runs (spin-polarised): from 12 s (26 atoms, 12 k-points, bands at 1 k-point) to 4.7 min (104 atoms, 4 k-points, bands at 14 k-points, cell with vacuum) on 16 vCPUs (AMD EPYC), summing to 11 min.", "HSE06 single point with band energies (26 atoms, 12 k-points, bands at 5 k-points, spin-polarised): 87 s on 16 vCPUs (AMD EPYC).", "HSE06 single point, 2 runs (26 atoms, 4 k-points, spin-polarised, cell with vacuum): 64 to 87 s each on 16 vCPUs (AMD EPYC).", "Together these used 13 vCPU-hours.", "These runs were for 4 cuts of its faces together."]}}